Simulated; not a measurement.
{"formula": "ZnInGaO4", "space_group": "R3m", "property": "a dopant's or impurity's charge states, levels and formation energy", "of": {"defect": "As on In's site"}, "series": ["Guests on In's site in ZnInGaO4 (R3m)", "As on In's site in different crystals"], "results": {"r²SCAN": {"method": {"name": "r²SCAN supercell at one k-point, searched from several starting structures in PBEsol, corrected for its size, and set against HSE06's band edges, with the energies of the states that are stable or nearly so from a larger supercell of 175 atoms", "program": "VASP 6.6.1 for the supercells and the alignment of the band edges, and our DFT code for the host's permittivities, gap in HSE06 and competing phases, with our own scripts for the search, the relaxations and the size correction", "known_error": "As it's run here, against 16 measured levels of s and p elements on a site (12 in Si or Ge), this method was 0.09 eV off on average, or 7% of the gap (34% at worst), where guessing mid-gap is 31% off. That passed our mark. It gave no value for 2 more. The tests of the method as it's run here weren't blind: the calculation, and our rules for which values count, were refined after results on those cases had been seen, though nothing was fitted to them. Formation energies were checked only for 8 interstitial 3d metals in Si, and were 0.43 eV (16%) from measured ones on average, and mostly too low.", "formation_energies": "They are VASP's, all raised by 0.04 eV, which is our DFT code's difference from it on single points at a charge of +2, each with its own elements. That is because VASP's PAW files here are lighter."}, "values": {"host_band_gap_in_HSE06_eV": 3.03, "stable_charges": null, "transition_levels": [{"charges": "+2/+1", "above_valence_band_eV": null, "below_conduction_band_eV": null}], "formation_energy_with_fermi_level_at_valence_band_top_eV": {"+2": -3.08, "+1": null}, "formation_energy_with_fermi_level_in_mid_gap_eV": -0.05, "growth_for_these_energies": {"favours_the_defect": "most", "chemical_potentials_from_elements_at_0_K_eV": {"As": -1.03, "In": -2.24}, "in_equilibrium_with": ["the phases into which the crystal would decompose, in its place", "solid Zn₃As₂O₆ from the Materials Project", "solid ZnO from the Materials Project", "solid In₂O₃ from the Materials Project"]}}, "bader_charges": {"method": "Bader's partition of r²SCAN's density in our DFT code, on VASP's structures and spins, in units of e. They are usually much smaller than formal charges.", "by_the_cell's_charge": {"+2": {"guest": 2.75, "atom_that_it_replaces": 1.96, "nearest_neighbours": [{"element": "O", "count": 6, "mean_charge": -1.24, "in_the_perfect_crystal": -1.31}]}, "0": {"guest": 1.73, "atom_that_it_replaces": 1.96, "nearest_neighbours": [{"element": "O", "count": 6, "mean_charge": -1.26, "in_the_perfect_crystal": -1.31}]}}}, "second_code": {"method": "Our DFT code repeated the stable states in r²SCAN as single points on VASP's structures and spins, with its own PAW files and its own energies of the elements. It then searched each for a lower electronic state, with the spin free and the atoms held. The structures, the band edges, any change in a larger supercell and any hydrogen-like estimate are taken from the first calculation, so those aren't checked.", "formation_energy_from_the_elements_in_mid_gap": {"VASP_eV": 1.12, "dft_eV": 1.16, "difference_as_percent": 3.5}, "search_by_charge": {"+2": "It found no state more than 0.05 eV lower.", "0": "It found no state more than 0.05 eV lower."}}}, "HSE06": {"method": {"name": "HSE06 supercell at one k-point, with the atoms relaxed from where r²SCAN left them after a search in PBEsol, and corrected for its size, with r²SCAN's changes of energy in a larger supercell of 175 atoms", "program": "Our DFT code, after the semilocal runs in VASP 6.6.1, with our own scripts for the search, the relaxations and the size correction", "known_error": "As it's run here, against 18 measured levels of s and p elements on a site (13 in Si or Ge), this method was 0.08 eV off on average, or 9% of the gap (36% at worst), and mostly too high, where guessing mid-gap is 32% off. That passed our mark. The tests of the method as it's run here weren't blind: the calculation, and our rules for which values count, were refined after results on those cases had been seen, though nothing was fitted to them."}, "values": {"host_band_gap_eV": 3.06, "stable_charges": null, "transition_levels": [{"charges": "+2/0", "above_valence_band_eV": null, "below_conduction_band_eV": null}]}}, "DD-RSH-CAM": {"method": {"name": "DD-RSH-CAM supercell at one k-point, with the atoms relaxed from where r²SCAN left them after a search in PBEsol, and corrected for its size, with r²SCAN's changes of energy in a larger supercell of 175 atoms", "program": "Our DFT code, after the semilocal runs in VASP 6.6.1, with our own scripts for the search, the relaxations and the size correction", "known_error": "As it's run here, against 16 measured levels of s and p elements on a site (13 in Si or Ge), this method was 0.10 eV off on average, or 10% of the gap (42% at worst), and mostly too high, where guessing mid-gap is 31% off. That passed our mark. It gave no value for 2 more. The tests of the method as it's run here weren't blind: the calculation, and our rules for which values count, were refined after results on those cases had been seen, though nothing was fitted to them."}, "values": {"host_band_gap_eV": 4.49, "stable_charges": null, "transition_levels": [{"charges": "+2/0", "above_valence_band_eV": null, "below_conduction_band_eV": null}]}}}, "agreement": "No functional gave this defect settled charges or levels, so there are none to compare.", "formation_energy_from_the_elements_in_mid_gap": {"about": "The guest comes from its element at 0 K, and any atom that it replaces returns to its own, so no compound limits their chemical potentials. The Fermi level is in the middle of HSE06's gap, and each method has its own lowest charge there. The elements have r²SCAN's structures and magnetic orders in each method, but for weak moments and moves worth under 0.05 eV, and any change that r²SCAN found in a larger supercell is added in each. Unless it's noted otherwise, the r²SCAN and rev-vdW-DF2 values are VASP's, shifted by our DFT code's difference from it on single points in r²SCAN. The HSE06 value comes from the same code and supercells as its levels, with no dispersion forces. The rev-vdW-DF2 value comes from single points in VASP on r²SCAN's structures and spins, at each charge within 0.5 eV of the lowest in r²SCAN. HSE06's and rev-vdW-DF2's formation energies haven't been checked against measurements.", "r²SCAN": {"program": "VASP, shifted towards our DFT code", "charge": 2, "energy_eV": 1.16}, "HSE06": {"program": "our DFT code", "charge": 2, "energy_eV": 0.76, "by_charge_with_fermi_level_at_valence_band_top_eV": {"+2": -2.3}}, "rev-vdW-DF2": {"program": "VASP, shifted towards our DFT code", "charge": 2, "energy_eV": 0.59}, "agreement": {"on_the_sign": "they agree", "spread_eV": 0.57, "spread_as_percent_of_the_mean_size": 68}}, "explaining_quantities": {"about": "These are for the first supercell, and the charges that came out stable, except those whose energy is only an estimate. Each functional relaxes from the last one's structure, and stops once it's predicted to gain under 8 meV more (16 in r²SCAN, after its first step), so distances may be a few hundredths of an Å off its own minimum, or still the last one's. One k-point can split bonds that should be equal, by as much as 6% for a soft centre in a narrow gap, and so a splitting of that size doesn't show a real distortion. A guest's move off its site may be false too. Orbitals are Kohn–Sham ones at the supercell's one k-point, which misses the band edges, and count from that functional's own valence-band top with no correction for the cell's charge, so they aren't transition levels. The nearest atoms needn't all be bonded.", "host_band_edges_on_r²SCAN's_structure_with_the_mean_potentials_aligned": {"r²SCAN": {"valence_band_top_eV": 0.0, "conduction_band_bottom_eV": 1.76}, "HSE06": {"valence_band_top_eV": -0.96, "conduction_band_bottom_eV": 2.07}}, "host_static_permittivity_in_r²SCAN_principal_values": [9.4, 9.4, 13.0], "r²SCAN": {"moments_and_shares": "within VASP's atomic spheres", "nearest_atoms_of_the_replaced_atom_Å": {"O": [2.18, 2.19, 2.19, 2.19, 2.19, 2.19]}, "by_charge": {"+2": {"is_settled": false, "nearest_atoms_Å": {"O": [1.89, 1.89, 1.89, 1.89, 1.9, 1.91]}, "guest_off_its_site_Å": 0.0, "largest_move_of_a_host_atom_Å": 0.32, "the_cell's_moment_μB": 0, "highest_filled_orbital": {"eV": -0.16, "percent_on_the_guest": 0}, "lowest_empty_orbital": {"eV": 2.33, "percent_on_the_guest": 8}}, "0": {"is_settled": false, "nearest_atoms_Å": {"O": [2.12, 2.15, 2.15, 2.17, 2.17, 2.2]}, "guest_off_its_site_Å": 0.02, "largest_move_of_a_host_atom_Å": 0.05, "the_cell's_moment_μB": 0, "highest_filled_orbital": {"eV": 0.98, "percent_on_the_guest": 22}, "lowest_empty_orbital": {"eV": 2.9, "percent_on_the_guest": 3}}}}, "HSE06": {"moments_and_shares": "Hirshfeld's and Voronoi's, in our DFT code", "nearest_atoms_of_the_replaced_atom_Å": {"O": [2.18, 2.18, 2.18, 2.18, 2.19, 2.19]}, "by_charge": {"+2": {"is_settled": false, "nearest_atoms_Å": {"O": [1.88, 1.88, 1.88, 1.88, 1.89, 1.9]}, "guest_off_its_site_Å": 0.01, "largest_move_of_a_host_atom_Å": 0.32, "the_cell's_moment_μB": 0, "highest_filled_orbital": {"eV": -0.19, "percent_on_the_guest": 0}, "lowest_empty_orbital": {"eV": 3.68, "percent_on_the_guest": 4}}, "0": {"is_settled": false, "nearest_atoms_Å": {"O": [2.11, 2.15, 2.16, 2.17, 2.18, 2.22]}, "guest_off_its_site_Å": 0.03, "largest_move_of_a_host_atom_Å": 0.04, "the_cell's_moment_μB": 0, "highest_filled_orbital": {"eV": 1.47, "percent_on_the_guest": 20}, "lowest_empty_orbital": {"eV": 4.21, "percent_on_the_guest": 2}}}}, "DD-RSH-CAM": {"moments_and_shares": "Hirshfeld's and Voronoi's, in our DFT code", "nearest_atoms_of_the_replaced_atom_Å": {"O": [2.18, 2.18, 2.18, 2.18, 2.19, 2.19]}, "by_charge": {"+2": {"is_settled": false, "nearest_atoms_Å": {"O": [1.86, 1.86, 1.87, 1.87, 1.87, 1.88]}, "guest_off_its_site_Å": 0.01, "largest_move_of_a_host_atom_Å": 0.34, "the_cell's_moment_μB": 0, "highest_filled_orbital": {"eV": -0.15, "percent_on_the_guest": 0}, "lowest_empty_orbital": {"eV": 5.21, "percent_on_the_guest": 3}}, "0": {"is_settled": false, "nearest_atoms_Å": {"O": [2.11, 2.15, 2.16, 2.17, 2.18, 2.22]}, "guest_off_its_site_Å": 0.03, "largest_move_of_a_host_atom_Å": 0.04, "the_cell's_moment_μB": 0, "highest_filled_orbital": {"eV": 2.02, "percent_on_the_guest": 22}, "lowest_empty_orbital": {"eV": 5.7, "percent_on_the_guest": 2}}}}}, "structure": {"host": {"relaxed_in": "r²SCAN", "relaxed_by": "our DFT code", "cell": {"a": 3.311, "c": 25.765}, "sites": [["Zn", "3a", 0, 0, 0], ["In", "3a", 0, 0, 0.2157], ["Ga", "3a", 0, 0, 0.4317], ["O", "3a", 0, 0, 0.0977], ["O", "3a", 0, 0, 0.3553], ["O", "3a", 0, 0, 0.5074], ["O", "3a", 0, 0, 0.9235]], "starting_structure": "a calculated one from the Materials Project"}, "defect_in_r²SCAN": {"supercell_vectors_Å": [[-4.966, -8.601, 0.0], [4.966, -8.601, 0.0], [-1.655, -4.779, 8.588]], "the_16_nearest_atoms_from_the_guest_by_charge_Å": {"+2, not settled": [["O", 0.01, -1.61, 1.0], ["O", 1.4, 0.8, 0.99], ["O", 0.0, 1.6, -1.01], ["O", -1.39, -0.8, -1.01], ["O", -1.39, 0.81, 1.02], ["O", 1.4, -0.81, -1.03], ["O", 0.0, 0.01, -3.21], ["In", -1.65, -2.85, -0.02], ["In", -3.3, 0.0, -0.03], ["In", 1.65, 2.86, -0.02], ["In", -1.65, 2.86, -0.03], ["In", 1.66, -2.86, -0.03], ["In", 3.31, -0.01, -0.03], ["Zn", 1.63, 0.92, 3.02], ["Zn", 0.02, -1.87, 3.02], ["Zn", -1.61, 0.93, 3.08]], "0, not settled": [["O", 0.01, -1.85, 1.03], ["O", 1.63, 0.95, 1.03], ["O", -1.63, 0.95, 1.03], ["O", 1.63, -0.93, -1.09], ["O", -1.63, -0.93, -1.09], ["O", 0.0, 1.91, -1.1], ["O", 0.0, 0.01, -3.11], ["In", -1.66, -2.85, -0.03], ["In", 1.66, -2.85, -0.03], ["In", -3.31, 0.01, -0.03], ["In", 3.31, 0.01, -0.03], ["In", 1.65, 2.88, -0.03], ["In", -1.65, 2.88, -0.03], ["Zn", 0.01, -1.89, 3.0], ["Zn", 1.65, 0.96, 3.0], ["Zn", -1.65, 0.96, 3.01]]}}}, "notes": {"on all the methods": ["Charges from +2 to 0 were calculated, in a supercell of 63 atoms whose images lie 9.9 Å apart. There, at one mean-value k-point, away from Γ, VASP relaxed 25 defect structures with PBEsol, and then, with r²SCAN, the best at each charge that the defect held. A relaxation stops, often at its first step in the second functional, once it is predicted to gain under 4 meV more in the first or 8 meV in the second (16 after its first step), and that gain is counted. One that runs out of steps may have up to 50 meV left. The size correction (after Kumagai and Oba) uses a static permittivity of 9.4 to 13.0 by axis. Of the structures in PBEsol, 12 began from random distortions, at charges of +2, +1 and 0. Where PBEsol left other forms near the best there, the lowest few were relaxed in r²SCAN too. That stage found no clearly lower state that is counted.", "No run was made at a negative charge, since the search stops where PBEsol shows no level of the defect's own for more electrons, so such a state isn't ruled out.", "Only the nearest neighbours are listed, so longer bonds may be left out.", "Every value leaves out spin–orbit coupling, which in r²SCAN narrows the host's gap by 0.02 eV (1%).", "The host was relaxed with its symmetry kept. On a coarser k-mesh that both codes took, VASP's gap with the supercell's PAW files differs from our DFT code's in HSE06 by −0.051 eV (−1.7%), and in DD-RSH-CAM by −0.065 eV (−1.5%). The conduction-band bottom is set by our DFT code's gap, so depths below it from VASP's cells would change by as much against VASP's own.", "DD-RSH-CAM's share of exact exchange comes from the electronic permittivity in r²SCAN, and wasn't made self-consistent. Fitted to the screening in the random-phase approximation on r²SCAN's bands, its inverse range is 1.45 Å⁻¹.", "The search can still miss a lower structure. In 91 settled defects of a random sample, twelve further random starting structures at each charge that they held lowered the least energy at some Fermi level by over 0.1 eV in 11, in r²SCAN's first supercell. The median of those falls was 0.4 eV (17% of the gap), and the largest 1.9 eV. Counting unstable charges too, 27 of 424 states fell by over 0.1 eV. This record's values include no such further random structures.", "To scale any error here, 0.1 eV is 3.3% of this crystal's gap in HSE06. The tests and other runs of ours that the methods' notes cite mostly used earlier builds of the programs."], "on r²SCAN": ["Aligned by the mean electrostatic potential, HSE06's valence-band top lies 0.96 eV below r²SCAN's, and its conduction-band bottom 0.32 eV above r²SCAN's, whose gap is 1.76 eV with the supercell's settings. Unless it is said below, a deep level stays put while those edges move, so its depth changes by that edge's shift.", "With r²SCAN, VASP also relaxed the states that are stable or nearly so in a larger supercell, of 175 atoms whose images lie 12.8 Å apart, and corrected them likewise. That changed their energies by −0.05 eV at +2 and +0.01 eV at 0. The results include those changes, while the structures are the first cell's. Any other charge takes the change of the nearest one that was repeated. Counting from the valence-band top, the first cell alone gave (+2/0) unsettled at 2.42 eV.", "The level (+2/+1) isn't settled: at a charge of +1, the search for a trapped electron found, as its lowest, one that has at most a quarter of its orbital on any one atom, and whose depth this method can't give. Such a carrier can still be a small polaron that one atom shares with its neighbours. By r²SCAN or r²SCAN+rVV10, with the self-interaction taken out, most that we examined had over two thirds of their orbital on seven atoms. Whatever that state's energy, the charges +2 and 0 cross 2.45 eV above the valence-band top and 0.58 eV below the conduction-band bottom.", "At a charge of +2, it has 6 O at 1.90 Å, where In had 6 O at 2.19 Å. At a charge of 0, it has 6 O at 2.12 to 2.20 Å, where In had 6 O at 2.19 Å.", "These energies put the crystal 22 meV per atom above its competing phases of other formulas, which is within the functional's error, so it is taken as level with them, which narrows the chemical potentials' range or fixes them.", "These further numbers aren't settled. A state at a charge of +1 isn't counted, since a carrier might trap itself more deeply. If it is counted, then by r²SCAN's own states, at +2, +1 and 0, the metastable (+2/+1) lies 0.34 eV below the conduction-band bottom. At a charge of +1 the search for a trapped electron found one that is bound by 0.73 eV, but only 25% of it lies on its leading atom. The distortion that traps the electron costs 1.24 eV, so that its light would peak at 1.05 eV.", "Whether a charge more negative than +1 is stable isn't known, since that turns on an energy that this method can't give.", "These numbers aren't settled, and are only for information. The charges that came out stable are +2 and 0. With the Fermi level at the valence-band top, the formation energy came out at −0.16 eV or less at a charge of +1 and 1.82 eV at 0. A bound isn't a run's energy, but that of the next charge with a weakly bound carrier added. Counted from the valence-band top, the runs put the level (+2/0) at 2.45 eV.", "O₂ is taken as no richer than at 1000 K and 1 bar, and all else is at 0 K. With the Fermi level less than 1.54 eV above the valence-band top its energy is below zero, so it would form until it had pushed the Fermi level back.", "HSE06 often makes so wide a gap too narrow, by a few tenths of an eV or, in the widest, by over 2 eV, so levels may lie further from one edge or both than is given, and one just inside the true gap may be missed. The edges' error also passes into the formation energies of charged states, and of those with a shallow or localised carrier.", "The chemical potentials rest on energies at 0 K in r²SCAN, by our DFT code, of the elements, the host and any competing phases, each relaxed within its symmetry and searched for lower magnetic states in small cells. Those phases were picked from lists of known and predicted crystals by earlier calculations and learned potentials' estimates, so one may have been missed. Unmeasured cells that seem to be only the host with a little of the guest weren't counted.", "The formation energy depends only on the difference between the two chemical potentials, and other pairs may give the same."], "on HSE06": ["Our DFT code then relaxed the perfect cell and three of the defect's structures in HSE06, on the same lattice. The perfect cell's atoms moved by up to 0.01 Å, which gained 0.02 eV, and the defect's structures were given the same moves beforehand. The valence-band top and the gap of 3.06 eV are HSE06's by our DFT code for the crystal's own cell, whose atoms were relaxed likewise, but on a k-mesh and with its symmetry kept. That widened the gap by 0.03 eV.", "At each structure's end our DFT code searched for a lower electronic state, with the net spin free. The atoms were held in that search, so it can miss a state that is lower only once they have moved. For the states that count it found none more than 0.03 eV lower.", "With r²SCAN, VASP also relaxed the states that are stable or nearly so in a larger supercell, of 175 atoms whose images lie 12.8 Å apart, and corrected them likewise. That changed their energies by −0.05 eV at +2 and +0.01 eV at 0. HSE06 wasn't run in that cell, and its energies at those charges are given the same changes. Any other charge takes the change of the nearest one that was repeated.", "As the Fermi level rises through the gap, the defect's charge seems to go from +2 to 0. (+2/0) isn't settled: at a charge of +1, the search for a trapped electron found, as its lowest, one that has at most a quarter of its orbital on any one atom, and whose depth this method can't give. Such a carrier can still be a small polaron that one atom shares with its neighbours. By r²SCAN or r²SCAN+rVV10, with the self-interaction taken out, most that we examined had over two thirds of their orbital on seven atoms. Whatever that state's energy, the charges +2 and 0 cross 2.58 eV above the valence-band top and 0.47 eV below the conduction-band bottom. The charge of 0 may not be stable at all, since the state at a charge of +1 may lie lower. No negative state was found to be stable in the gap.", "Counting from the valence-band top, the study from r²SCAN's energies, in HSE06's gap of 3.03 eV on r²SCAN's structure, has (+2/0) unsettled at 2.45 eV. Not all of that study's levels are settled.", "At a charge of +2, it has 6 O at 1.89 Å, where In had 6 O at 2.18 Å. At a charge of 0, it has 6 O at 2.11 to 2.22 Å, where In had 6 O at 2.18 Å.", "The defect's own relaxation in HSE06 gained 0.03 eV at +2 and 0.01 eV at 0.", "These further numbers aren't settled. A state at a charge of +1 isn't counted, since a carrier is held only weakly or loosely, and a distortion that wasn't calculated might trap it. If it is counted, then by HSE06's own states, at +2, +1 and 0, the metastable (+2/+1) lies 0.14 eV below the conduction-band bottom, and the uncounted state at a charge of +1 misses being stable by 0.33 eV.", "HSE06 often makes so wide a gap too narrow, by a few tenths of an eV or, in the widest, by over 2 eV, so levels may lie further from one edge or both than is given, and one just inside the true gap may be missed."], "on DD-RSH-CAM": ["Our DFT code then relaxed the perfect cell and three of the defect's structures in DD-RSH-CAM, on the same lattice. The perfect cell's atoms moved by up to 0.02 Å, which gained 0.06 eV, and the defect's structures were given the same moves beforehand. The valence-band top and the gap of 4.49 eV are DD-RSH-CAM's by our DFT code for the crystal's own cell, whose atoms were relaxed likewise, but on a k-mesh and with its symmetry kept. That widened the gap by 0.06 eV. DD-RSH-CAM's share of exact exchange falls from 100% at short range to 24% at long range, which is the inverse of the crystal's electronic permittivity, and is half way between at 0.3 Å.", "At each structure's end our DFT code searched for a lower electronic state, with the net spin free. The atoms were held in that search, so it can miss a state that is lower only once they have moved. For the states that count it found none more than 0.03 eV lower.", "With r²SCAN, VASP also relaxed the states that are stable or nearly so in a larger supercell, of 175 atoms whose images lie 12.8 Å apart, and corrected them likewise. That changed their energies by −0.05 eV at +2 and +0.01 eV at 0. DD-RSH-CAM wasn't run in that cell, and its energies at those charges are given the same changes. Any other charge takes the change of the nearest one that was repeated.", "As the Fermi level rises through the gap, the defect's charge seems to go from +2 to 0. (+2/0) isn't settled: at a charge of +1, the search for a trapped electron found, as its lowest, one that has at most a quarter of its orbital on any one atom, and whose depth this method can't give. Such a carrier can still be a small polaron that one atom shares with its neighbours. By r²SCAN or r²SCAN+rVV10, with the self-interaction taken out, most that we examined had over two thirds of their orbital on seven atoms. Whatever that state's energy, the charges +2 and 0 cross 3.86 eV above the valence-band top and 0.63 eV below the conduction-band bottom. The charge of 0 may not be stable at all, since the state at a charge of +1 may lie lower. No negative state was found to be stable in the gap.", "Counting from the valence-band top, the study from r²SCAN's energies, in HSE06's gap of 3.0 eV, has (+2/0) unsettled at 2.45 eV. Not all of that study's levels are settled.", "At a charge of +2, it has 6 O at 1.87 Å, where In had 6 O at 2.18 Å. At a charge of 0, it has 6 O at 2.11 to 2.22 Å, where In had 6 O at 2.18 Å.", "The defect's own relaxation in DD-RSH-CAM gained 0.04 eV at +2 and 0.01 eV at 0.", "These further numbers aren't settled. A state at a charge of +1 isn't counted, since a carrier is held only weakly or loosely, and a distortion that wasn't calculated might trap it. If it is counted, then by DD-RSH-CAM's own states, at +2, +1 and 0, the metastable (+2/+1) lies 0.19 eV below the conduction-band bottom, and the uncounted state at a charge of +1 misses being stable by 0.43 eV.", "In our tests on oxides of Zn, Cd or main-group metals, DD-RSH-CAM's gap was usually wider than the measured one, in nine of them by 0.7 eV on average. So this gap may be too wide, and levels may lie nearer one edge or both than is given."]}, "run_times": ["HSE06 single point, with a search for lower states, in our DFT code (63 atoms): 171 s on 8 vCPUs (AMD EPYC).", "HSE06 relaxation, with a search for lower states, in our DFT code, 4 runs (63 atoms): 124 to 382 s each on 8 vCPUs (AMD EPYC).", "HSE06 band edges of the host in our DFT code (7 atoms): 11 s on 16 vCPUs (AMD EPYC).", "HSE06 relaxation of the host's own cell in our DFT code (7 atoms): 36 s on 8 vCPUs (AMD EPYC).", "HSE06 band edges of the host in our DFT code (7 atoms): 19 s on 8 vCPUs (AMD EPYC).", "DD-RSH-CAM single point, with a search for lower states, in our DFT code (63 atoms): 296 s on 8 vCPUs (AMD EPYC).", "DD-RSH-CAM relaxation, with a search for lower states, in our DFT code, 4 runs (63 atoms): 214 to 853 s each on 8 vCPUs (AMD EPYC).", "DD-RSH-CAM band edges of the host in our DFT code (7 atoms): 19 s on 16 vCPUs (AMD EPYC).", "DD-RSH-CAM relaxation of the host's own cell in our DFT code (7 atoms): 60 s on 8 vCPUs (AMD EPYC).", "DD-RSH-CAM band edges of the host in our DFT code (7 atoms): 63 s on 8 vCPUs (Intel Xeon).", "HSE06 single point of a reference in our DFT code, 2 runs (1 to 2 atoms): 26 to 57 s each on 8 vCPUs (AMD EPYC).", "r²SCAN single point, with a search for lower states, in our DFT code, 3 runs (63 atoms): 27 to 30 s each on 8 vCPUs (AMD EPYC).", "r²SCAN single point of a reference in our DFT code, 2 runs (1 to 2 atoms): 4 to 6 s each on 8 vCPUs (AMD EPYC)."]}